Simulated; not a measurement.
{"formula": "KScMo2O8", "space_group": "P-3m1", "property": "band gap", "method": {"name": "HSE06, without phonons or spin–orbit coupling, but for the values that name the coupling", "program": "dft"}, "structure": {"cell": {"a": 5.793, "c": 7.171}, "sites": [["K", "1a", 0, 0, 0], ["Sc", "1b", 0, 0, 0.5], ["Mo", "2d", "1/3", "2/3", 0.2441], ["O", "2d", "1/3", "2/3", 0.0042], ["O", "6i", 0.1652, 0.8348, 0.3232]], "relaxed_in": "r²SCAN", "starting_structure": "a calculated one from the Materials Project"}, "values": {"band_gap_eV": 5.19, "gap_type": "direct", "valence_top_at": "Γ", "conduction_bottom_at": "Γ", "least_direct_gap_eV": 5.19, "band_gap_with_spin_orbit_eV": 5.17}, "ground_state": {"method": "r²SCAN", "program": "dft", "energy_above_hull_meV_per_atom": 0, "band_gap_eV": 4.11, "magnetic_order": "none"}, "notes_on_the_results": {"notes": ["The gap with spin–orbit coupling is HSE06's, less the 0.02 eV that the coupling takes from the gap in r²SCAN on this structure."], "on_the_method": {"known_error": "In our tests on 35 oxides of early transition metals to which it gave over 4 eV, HSE06's gap was always wider than the measured one, mostly an edge of absorption, by 1.0 eV on average."}}, "run_times": {"this_property": ["HSE06 single point with band energies (12 atoms, 36 k-points, bands at 3 k-points): 14 s on 16 vCPUs (AMD EPYC).", "r²SCAN+SOC single point with band energies (12 atoms, 4×4×4 k-mesh, with a search for the band edges over many further k-points): 8 s on 16 vCPUs (AMD EPYC).", "Together these used 5.9 vCPU-minutes.", "Of these, the runs added for a study of the band edges with spin–orbit coupling (methods run: r²SCAN+SOC) used 2.1 vCPU-minutes.", "A calculation may also rest on runs that weren't added for it."]}}